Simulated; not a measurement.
{"film": "amorphous Si₄O₅N₂", "guest": "Sc", "method": "Plane-wave PAW DFT in our DFT code, at Γ, in fixed periodic cells with one added atom of the guest. Many starts were proposed by a learned potential, and r²SCAN found every structure here, with a cutoff of 330 eV, coarse grids and a held total spin. Energies are single points at those structures, with a free spin and the program's search for lower electronic states, in r²SCAN, r²SCAN+rVV10 and PBEsol at 570 eV, and in HSE06 and DD-PBE0 at 510 eV. (The cutoffs are smooth, and the program's warnings quote their upper ends, 10% higher.) Another method may prefer another site, spin or path than r²SCAN's. DD-PBE0 is PBE0 with 1/ε∞ of exact exchange, here 0.39. A full shell with a wide gap was tested for a magnetic state only in r²SCAN. There is no spin–orbit coupling, and no thermal or zero-point term. A cell's highest filled and lowest empty Kohn–Sham levels are given where they lie at the guest, shifted for its images, which can put them outside the gap.", "cells": "The film is modelled by 6 periodic cells, with no surface, which were chosen from 32 for a low energy, a wide gap and few dangling bonds. First learned NEP potentials quenched them from the melt at a median rate of about 4 K/ps and a chosen density, with springs against gas molecules, and the learned PET-MAD-S 1.6 annealed those. r²SCAN, in an earlier build of our DFT code, then aged each by keeping whichever of over 100 local disturbances lowered it, and r²SCAN+rVV10 relaxed it to zero stress. This record uses 2 of them.", "check_against_measurements": "We found no measured energy of solution or charge level to check these against. Ten ions' bonds in silica, two silicate glasses and As₂Se₃ were a mean of 3.7% from those in X-ray absorption, and mostly too long, which missed our mark of 3%. The measured ions have compensating charges nearby, which these lack, and six are in a glass of another composition.", "known_errors": "Cells scatter by a median 0.14 eV, and in 10 trials another seed's first search moved the stablest energy by a mean of 0.15 eV (each about 6% of a typical one), and at worst by 0.65 eV. In cells four times as large, 9 energies at charge +1 moved by a mean of 0.02 eV (about 1%), 16 at +2 by 0.10 eV (2%), and 10 at higher charges by 0.25 eV (5%), and at worst by 0.53 eV. About a tenth of charged sites have a potential that is centred away from the guest, and can be further off. VASP's r²SCAN, at the same structures, differed from 21 energies of solution by a mean of 0.04 eV (1.5%). A search twice as hard found a site over 0.1 eV lower for 16 of 81 charges, and ended that much higher for 3. Real films have rarer and deeper sites, and other defects, than a few small cells do, and their density may differ.", "film_alone": {"atoms_in_a_cell": {"N": 20, "O": 50, "Si": 40}, "density_g_per_cm3": 2.5, "r²SCAN_permittivity_at_Γ_as_a_median_of_three_cells": {"static": 4.71, "optical": 2.55}, "gap_at_Γ_eV": {"r²SCAN": 4.7, "r²SCAN+rVV10": 4.6, "PBEsol": 4.09, "HSE06": 5.65, "DD-PBE0": 7.7}}, "definitions": "An energy of solution is that of moving one atom from its own crystal (hcp Sc, relaxed in each semilocal method on a dense mesh), or from the vacuum, to the lowest site found in a cell. Any electrons go to or from the middle of that method's gap. A real contact sets another Fermi level, and each eV higher adds the charge × 1 eV, so a negative energy needn't mean that the metal dissolves. A charge is the whole cell's, and needn't be the guest's oxidation state. Its images are corrected by Kumagai and Oba's scheme. Charges from 0 to +3 were tried. A learned potential relaxed over 100 starts in a cell, in its voids and its bonds, and at each charge r²SCAN relaxed the lowest few and some others. In cell 2 r²SCAN also started from low sites found there for Y. In cell 1 r²SCAN also started from low sites found there for Y. The guest replaces no atom, so a slow reaction with the film could end lower. A charge has values only if r²SCAN leaves no loose electron, hole or spin in the film in at least half of the cells, though the film's own bonds may take up or give a pair of electrons. A level under 0 or over the gap lies in a band. Two of the film's atoms count as bonded up to 0.33 Å over their covalent radii's sum, unless both are Si, Ge, B or P and they share two or more N, O or C neighbours. A bond is listed as broken or made only if their distance also changes by over 0.5 Å, and a metal's contacts with metals, Si or Ge aren't listed.", "stablest_charge_at_mid-gap": {"r²SCAN": "+1", "r²SCAN+rVV10": "+1", "PBEsol": "+1", "HSE06": "+1", "DD-PBE0": "+1"}, "its_mean_energy_of_solution_eV": {"from_its_crystal": {"r²SCAN+rVV10": -1.5, "PBEsol": -1.15}, "from_the_free_atom": {"r²SCAN": -5.34, "r²SCAN+rVV10": -5.7, "PBEsol": -5.68, "HSE06": -5.0, "DD-PBE0": -5.05}}, "references'_moments_μB": {"the_free_atom": 1.0, "an_atom_of_its_crystal": {"r²SCAN": 0.7, "r²SCAN+rVV10": 0.7, "PBEsol": 0.0}}, "mean_charge_levels_over_the_valence_edge_eV": {"r²SCAN": {"+3/+1": 0.64, "+1/0": 2.47}, "r²SCAN+rVV10": {"+3/+1": 0.66, "+1/0": 2.43}, "PBEsol": {"+3/+1": 0.54, "+1/0": 2.37}, "HSE06": {"+3/+1": 1.28, "+1/0": 3.22}, "DD-PBE0": {"+3/+2": 2.36, "+2/+1": 2.38, "+1/0": 4.43}}, "methods_agree_on": {"the_stablest_charge": true, "the_sign_from_its_crystal": true, "the_sign_from_the_free_atom": true}, "by_charge": {"0": {"mean_from_its_crystal_eV": {"PBEsol": -0.83}, "mean_from_the_free_atom_eV": {"r²SCAN": -5.22, "r²SCAN+rVV10": -5.57, "PBEsol": -5.36, "HSE06": -4.6, "DD-PBE0": -4.47}, "r²SCAN_lowest_sites": {"cell 1": {"from_its_crystal_eV": -0.77, "film's_bonds_changed": {"broken": {"Si–N": 2, "Si–O": 1}, "made": {"Si–N": 1, "Si–O": 1}}, "neighbours_Å": "N 2.09, O 2.36, O 2.60, N 2.67, O 2.85", "guest's_Bader_charge_e": 1.58, "cell's_moment_μB": 1.0, "guest's_Hirshfeld_moment_μB": 0.87, "highest_filled_level": {"over_the_film's_valence_edge_eV": 2.32, "share_on_the_guest": 0.85}, "lowest_empty_level": {"over_the_film's_valence_edge_eV": 3.84, "share_on_the_guest": 0.79}, "atoms_within_3.6_Å_of_the_guest_xyz": "N -1.69 -1.19 0.29; O -1.10 0.64 1.99; O 1.24 -1.16 -1.97; N 2.46 0.80 -0.63; O 1.02 2.56 0.72; Si -2.02 -0.78 1.94; Si 2.46 -0.02 -2.20; N -1.32 -1.01 -2.91; Si 2.33 2.49 -0.25; Si -0.40 1.53 3.17; Si 0.17 -1.89 -3.05"}, "cell 2": {"film's_bonds_changed": {"broken": {"Si–N": 1, "Si–O": 1}}, "neighbours_Å": "O 1.89, N 2.12, O 2.35, O 2.55, Si 2.67, N 3.01", "guest's_Bader_charge_e": 1.9, "cell's_moment_μB": 1.0, "guest's_Hirshfeld_moment_μB": 0.01, "atoms_within_3.6_Å_of_the_guest_xyz": "O -0.58 -1.04 1.46; N -1.91 0.76 -0.51; O 1.66 -1.56 -0.58; O 2.04 -0.34 1.49; Si 0.67 2.36 1.05; N -0.07 -1.46 -2.63; Si -3.15 -0.40 -0.39; Si 2.86 -1.44 0.59; Si 1.57 -1.90 -2.19; Si -2.07 2.06 -1.57; Si -0.38 -2.36 2.35; O -0.63 2.38 -2.30; O 1.23 1.91 2.54; O 1.88 3.06 0.20"}}}, "+1": {"mean_from_the_free_atom_eV": {"r²SCAN": -5.34, "r²SCAN+rVV10": -5.7, "PBEsol": -5.68, "HSE06": -5.0, "DD-PBE0": -5.05}, "r²SCAN_lowest_sites": {"cell 1": {"from_its_crystal_eV": -1.28, "charge_correction_in_that_eV": 0.42, "film's_bonds_changed": {"broken": {"Si–N": 2, "Si–O": 2}, "made": {"Si–N": 1, "Si–O": 1, "Si–Si": 1}}, "neighbours_Å": "O 1.91, N 2.01, O 2.16, O 2.52, O 2.93", "cell's_moment_μB": 0, "lowest_empty_level": {"over_the_film's_valence_edge_eV": 2.83, "share_on_the_guest": 0.84}, "atoms_within_3.6_Å_of_the_guest_xyz": "O -0.54 -1.40 1.19; N -1.60 1.02 -0.67; O -0.01 -0.12 -2.15; O 0.97 2.33 0.07; Si -1.45 0.74 -2.33; O 0.83 -2.37 -1.49; Si 0.40 -1.58 -2.84; Si -3.03 1.32 0.19; Si -0.77 -1.68 2.78; O -2.70 1.24 1.77; O 0.46 -0.85 3.44"}, "cell 2": {"charge_correction_in_that_eV": 0.39, "film's_bonds_changed": {"broken": {"Si–N": 1, "Si–O": 1}, "made": {"Si–O": 1}}, "neighbours_Å": "O 2.13, O 2.14, N 2.18, O 2.37, O 2.45, Si 2.76", "guest's_Bader_charge_e": 1.94, "cell's_moment_μB": 0, "highest_filled_level": {"over_the_film's_valence_edge_eV": -0.35, "share_on_the_guest": 0.23}, "lowest_empty_level": {"over_the_film's_valence_edge_eV": 2.27, "share_on_the_guest": 0.72}, "atoms_within_3.6_Å_of_the_guest_xyz": "O -1.88 -0.85 -0.51; O 1.95 0.87 0.17; N 0.25 1.17 -1.82; O -0.52 -0.51 2.25; O -0.31 1.82 1.61; Si 1.59 1.94 -1.08; Si 0.85 -2.58 0.45; Si -1.34 0.88 2.51; O -2.61 0.65 1.54; Si -3.09 -0.60 0.63; Si -0.30 3.16 0.63; O -0.41 -2.93 1.48; O -1.61 2.89 -0.28; Si 3.28 0.01 0.73; Si -2.05 -1.86 -1.92; O 1.07 3.21 -0.21; Si -0.39 -2.06 2.83; O 3.32 -1.13 -0.38"}}}, "+2": {"mean_from_its_crystal_eV": {"r²SCAN": 0.43, "r²SCAN+rVV10": 0.18, "PBEsol": 0.59}, "mean_from_the_free_atom_eV": {"r²SCAN": -3.58, "r²SCAN+rVV10": -4.01, "PBEsol": -3.94, "HSE06": -3.41, "DD-PBE0": -3.58}, "r²SCAN_lowest_sites": {"cell 1": {"from_its_crystal_eV": 0.13, "charge_correction_in_that_eV": 1.34, "film's_bonds_changed": {"broken": {"Si–N": 1}, "made": {"Si–O": 1}}, "neighbours_Å": "N 2.08, O 2.34, N 2.40, N 2.80, O 2.88", "guest's_Bader_charge_e": 1.62, "cell's_moment_μB": 1.0, "guest's_Hirshfeld_moment_μB": 0.81, "highest_filled_level": {"over_the_film's_valence_edge_eV": 1.58, "share_on_the_guest": 0.78}, "lowest_empty_level": {"over_the_film's_valence_edge_eV": 2.93, "share_on_the_guest": 0.66}, "atoms_within_3.6_Å_of_the_guest_xyz": "N -0.37 -1.68 1.18; O -2.00 1.22 0.01; N -0.52 1.08 -2.08; N 0.57 -1.69 -2.15; O 0.31 0.11 2.86; Si -2.21 1.32 -1.66; Si -0.12 -0.39 -3.05; Si -0.26 -1.42 2.86; Si -1.45 -2.83 0.59"}, "cell 2": {"from_its_crystal_eV": 0.72, "charge_correction_in_that_eV": 1.43, "film's_bonds_changed": {"broken": {"Si–N": 1}}, "neighbours_Å": "N 2.03, O 2.26, O 2.28, O 2.57, N 2.63, N 2.64", "guest's_Bader_charge_e": 2.07, "cell's_moment_μB": 1.0, "guest's_Hirshfeld_moment_μB": 0.03, "highest_filled_level": {"over_the_film's_valence_edge_eV": -1.1, "share_on_the_guest": 0.02}, "lowest_empty_level": {"over_the_film's_valence_edge_eV": 0.83, "share_on_the_guest": 0.82}}}}, "+3": {"mean_from_its_crystal_eV": {"r²SCAN": 2.08, "r²SCAN+rVV10": 1.79, "PBEsol": 1.86}, "mean_from_the_free_atom_eV": {"r²SCAN": -1.93, "r²SCAN+rVV10": -2.41, "PBEsol": -2.68, "HSE06": -1.92, "DD-PBE0": -2.1}, "r²SCAN_lowest_sites": {"cell 1": {"from_its_crystal_eV": 1.64, "charge_correction_in_that_eV": 3.05, "film's_bonds_changed": {"broken": {"Si–N": 1}, "made": {"Si–O": 1}}, "neighbours_Å": "N 1.96, O 2.17, O 2.35, N 2.52", "guest's_Bader_charge_e": 2.1, "cell's_moment_μB": 0, "lowest_empty_level": {"over_the_film's_valence_edge_eV": 0.2, "share_on_the_guest": 0.87}, "atoms_within_3.6_Å_of_the_guest_xyz": "N -0.39 -1.80 0.68; O -1.95 0.90 -0.33; O 0.36 -0.12 2.32; N -0.42 0.76 -2.36; Si -0.26 -1.68 2.42; Si -2.15 1.02 -2.05; N 0.65 -2.03 -2.60; Si -1.43 -3.07 0.11; O 2.87 1.61 0.86; Si -0.04 -0.69 -3.41; Si -3.36 0.95 0.59"}, "cell 2": {"from_its_crystal_eV": 2.52, "charge_correction_in_that_eV": 3.22, "film's_bonds_changed": "none", "neighbours_Å": "O 2.13, O 2.18, O 2.21, O 2.28, N 2.32, O 2.34, O 2.43", "guest's_Bader_charge_e": 2.14, "cell's_moment_μB": 0, "lowest_empty_level": {"over_the_film's_valence_edge_eV": 0.15, "share_on_the_guest": 0.79}}}}}, "notes_on_the_results": {"doubts": ["At charge 0 in cell 2, in r²SCAN, r²SCAN+rVV10, PBEsol, HSE06 and DD-PBE0, much of the spin lies in the film, away from the guest."]}, "run_times": ["the guest's starting places, by geometry alone, 2 runs: 10 to 22 s each on 4 vCPUs (AMD EPYC 9755).", "relaxations with a learned potential, and not DFT, 16 runs (111 atoms): 6 to 30 s each on one shared H100.", "relaxations at each charge, in r²SCAN at the searches' cutoff, in our DFT code, 2 runs (111 atoms): 107 to 144 s each on one H100.", "relaxations at each charge, in r²SCAN at the searches' cutoff, in our DFT code, 9 runs (111 atoms): 62 to 659 s each on 4 vCPUs (AMD EPYC, AMD EPYC 9755).", "relaxations of the film with the guest taken out, in r²SCAN at the searches' cutoff, in our DFT code, 4 runs (110 atoms): 155 to 479 s each on 4 vCPUs (AMD EPYC 9755).", "single points in r²SCAN, with the search for lower states, in our DFT code, 3 runs (110 atoms): 40 to 462 s each on 8 vCPUs (AMD EPYC 9755).", "single points in r²SCAN, then r²SCAN+rVV10, then PBEsol, with the search for lower states, in our DFT code, 10 runs (110 to 111 atoms): 59 to 254 s each on 8 vCPUs (AMD EPYC, AMD EPYC 9755).", "single points in HSE06, then DD-PBE0, with the search for lower states, in our DFT code, 2 runs (110 atoms): 13 s each on one H200.", "single points in HSE06, then DD-PBE0, with the search for lower states, in our DFT code, 7 runs (111 atoms): 15 to 39 s each on one H100.", "single points in HSE06, then DD-PBE0, with the search for lower states, in our DFT code (111 atoms): 277 s on 16 vCPUs (AMD EPYC).", "the free atom in r²SCAN, in our DFT code (1 atoms): 70 s on 8 vCPUs (AMD EPYC).", "the free atom in r²SCAN+rVV10, in our DFT code (1 atoms): 98 s on 8 vCPUs (AMD EPYC).", "the free atom in PBEsol, in our DFT code (1 atoms): 54 s on 8 vCPUs (AMD EPYC).", "the free atom in HSE06, in our DFT code (1 atoms): 101 s on 8 vCPUs (AMD EPYC).", "the free atom in DD-PBE0, in our DFT code (1 atoms): 193 s on 8 vCPUs (AMD EPYC 9755).", "the guest's own crystal, relaxed in r²SCAN, in our DFT code (2 atoms): 36 s on 8 vCPUs (AMD EPYC).", "the guest's own crystal, relaxed in r²SCAN+rVV10, in our DFT code (2 atoms): 35 s on 8 vCPUs (AMD EPYC).", "the guest's own crystal, relaxed in PBEsol, in our DFT code (2 atoms): 18 s on 8 vCPUs (AMD EPYC)."]}